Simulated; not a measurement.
{"formula": "Ca", "space_group": "Fm-3m", "property": "the elastic constants, and the bulk, shear and Young's moduli", "method": {"name": "small strains, starting from the crystal as relaxed in BLYP", "program": "our DFT code", "run_in": "BLYP", "as_run": ["Our DFT code strained the relaxed crystal, in BLYP."], "in_general": "The cell is strained slightly along each independent direction, its atoms are relaxed, and the elastic constants are read from the stresses, in the ground state's own method and magnetic order. The moduli are Hill's means for a dense polycrystal at 0 K. They say how a perfect crystal gives at first, and nothing of when it yields or breaks. Our DFT code, VASP or ABINIT gives the forces and stresses, and our own scripts fit the constants to them. Outside our DFT code they also relax the atoms, and they correct VASP's stress for its cutoff."}, "notes": ["Our DFT code strained the relaxed crystal, in BLYP."], "values": {"bulk_modulus_in_GPa": 15, "shear_modulus_in_GPa": 6, "Young's_modulus_in_GPa": 16}, "structure": {"cell": {"a": 5.539}, "sites": [["Ca", "4a", 0, 0, 0]], "relaxed_in": "BLYP", "starting_structure": "a measured one from the Crystallography Open Database"}, "notes_on_the_results": {"notes": ["Elastic constants in GPa (atoms relaxed under strains of about 2%): C₁₁ = 19.9, C₁₂ = 13.1, C₄₄ = 8.9.", "A polycrystal, by Hill's mean: bulk modulus 15.4 GPa, shear modulus 6.1 GPa, Young's modulus 16.1 GPa, Poisson's ratio 0.33."]}, "run_times": {"this_calculation": ["Our DFT code, BLYP relaxation in a fixed cell for the elastic constants, 2 runs (1 atom, 21×21×21 k-mesh, 1 step): 4 to 5 s each on 4 vCPUs (AMD EPYC)."]}}